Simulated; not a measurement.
{"formula": "Sc2Pd6B", "space_group": "P4/mmm", "property": "plasma frequency and Fermi velocity", "method": {"name": "r²SCAN", "program": "The DFT code and BoltzTraP2 26.3.1", "known_error": "In our tests on 28 metals, its plasma frequencies missed the measured ones by 13% in the median and were mostly too high, most of all in the magnets Fe and FeSn, at 1.7 and 2.6 times the measured."}, "notes": ["BoltzTraP2 interpolated the bands from 147 irreducible k-points. The sums over the Fermi surface are at 300 K, without spin–orbit coupling. The plasma frequency is Drude's, unscreened. All electrons are taken to have one mean free path λ, which isn't calculated. Correlations that make electrons heavier are left out."], "values": {"plasma_frequency_eV": 3.03, "rms_fermi_velocity_1e5_m_per_s": 3.36, "resistivity_times_mean_free_path_1e-16_ohm_m2": 20.1, "lowest_plasma_frequency_eV": 1.97, "highest_plasma_frequency_eV": 3.44, "resistivity_times_mean_free_path_along_best_axis_1e-16_ohm_m2": 15.8, "resistivity_times_mean_free_path_along_worst_axis_1e-16_ohm_m2": 44.0}, "structure": {"cell": {"a": 4.175, "c": 7.799}, "sites": [["Sc", "2g", 0, 0, 0.2624], ["Pd", "2e", 0, 0.5, 0.5], ["Pd", "2f", 0, 0.5, 0], ["Pd", "2h", 0.5, 0.5, 0.2629], ["B", "1c", 0.5, 0.5, 0]], "relaxed_in": "r²SCAN", "starting_structure": "a calculated one, made by putting other elements into a structure from the Materials Project or the Crystallography Open Database and relaxing it with the learned potential PET-OMat"}, "ground_state": {"method": "r²SCAN", "program": "dft", "energy_above_hull_meV_per_atom": 50, "magnetic_order": "none"}, "notes_on_the_results": {"notes": ["The plasma frequency is 3.44 eV in the ab plane and 1.97 along c, with a root mean square of 3.03. On their own k-mesh, these sums have 0.47 states per eV and atom at the Fermi level.", "The resistivity times λ is 15.8 × 10⁻¹⁶ Ω m² in the ab plane and 44.0 along c, with a harmonic mean of 20.1.", "The remaining notes are on the crystal's structure and ground state.", "The crystal lies 50 meV per atom above another structure of this formula, one from Alexandria in space group Fm-3m."]}, "run_times": {"this_property": ["r²SCAN single point with band energies, 2 runs (9 atoms, 384 k-points): 23 s (bands at 65 k-points) and 29 s (bands at 147 k-points) on 4 vCPUs (Intel Xeon).", "r²SCAN single point with band energies (9 atoms, 384 k-points, bands at 320 k-points): 8 s on 16 vCPUs (AMD EPYC).", "BoltzTraP2, band interpolation and Boltzmann transport, 2 runs (9 atoms, 5 bands): 3 s (65 irreducible k-points) and 3 s (147 irreducible k-points) on 4 vCPUs (Intel Xeon).", "Together these used 6.0 vCPU-minutes."]}}